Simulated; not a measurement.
{"material": "amorphous Sb₃₈Ge₃₂Se₃₀", "family": "selector and phase-change alloys", "design": {"base": "Se", "second": "Ge", "second_percent": 32, "third": "Sb", "third_percent": 38, "fourth": null, "fourth_percent": 0}, "nominal_atomic_percent": {"Ge": 32.0, "Sb": 38.0, "Se": 30.0}, "method": "One cell of this glass, which learned potentials quenched from the melt and DFT then relaxed. One cell's values scatter about the glass's. The melts were cooled under a load, which was chosen to bring six trial glasses near their measured densities. So fast a quench leaves more disorder than a real glass has, and the composition may really crystallise or unmix. The cells were relaxed in r²SCAN+rVV10 at one k-point, without spin, first by VASP and then more tightly by our DFT code, which moved this cell's atoms by up to 0.03 Å. The density, the neighbours, the spectrum and HSE06's levels are our DFT code's, of the cells as it left them. The moduli, the formation energy and any dielectric constant are VASP's, of the cells as VASP had left them. A cell counts as relaxed if no force is over 0.15 eV/Å. A learned potential proposes how the ions follow a strain or a field, and directions in which it slides are pinned. That can leave one cell's modulus a fifth too high. The moduli are Voigt's averages, an upper bound. Neighbours are counted within 0.4 Å of the sum of their covalent radii but not across four-membered rings, and their means are over the atoms. The mean bond length averages each kind of bond's median. The formation energy is from the elements' crystals and molecules, whose runs had their own cutoff and k-meshes, with no correction. The electrons' responses are plain r²SCAN's. The spectrum is our DFT code's, of independent electrons on a 2×2×2 mesh, with the empty bands raised by HSE06's shift. Tauc's line is fitted where α is 100,000 to 400,000 per cm. The index is at 1550 nm, from that spectrum alone. The index leaves out the defects' absorption, below the Tauc gap or under 0.25 eV in r²SCAN. A nearly gapless cell's index can be a fifth from the others'. In plain r²SCAN this cell's gap is 0.26 eV at Γ, but it has none on the spectrum's mesh, so a gap at Γ overstates its band gap.", "check_against_measurements": {"summary": "Against measurements on chalcogenide films and glasses, this method's mean error, and its root-mean-square error in a change, were: density 3% low and 4% (32 cases, and 1 with no value); Young's modulus 14% low and 20% (32 cases); index 7% high and 11% (18 cases); dielectric constant κ 4% high and 24% (8 cases, and 2 with no value); Tauc gap 22% low and 29% (27 cases). Over amorphous materials of all sorts, they were 1% high and 2% for 50 bond lengths, and 1% high and 13% for 53 coordination numbers. Between like materials the Tauc gap did no better than predicting no change. There were too few cases to judge dielectric constant κ. No formation energy or thermal conductivity was compared. The check didn't have our DFT code's relaxation, spectra and levels, so the errors with those are untested.", "properties": {"density": {"bar": "met", "least_change_taken_as_resolved": "10%"}, "Young's modulus": {"bar": "missed, with an error in a change of 20%, against a bar of 13% and 44% for predicting no change", "least_change_taken_as_resolved": "22%"}, "refractive index": {"bar": "missed, with an error in a change of 11%, against a bar of 3.5% and 22% for predicting no change", "least_change_taken_as_resolved": "13%"}, "mean bond length": {"bar": "missed, with an error in a change of 2.7% among films, against a bar of 2% and 22% for predicting no change", "least_change_taken_as_resolved": "4%"}, "mean coordination number": {"bar": "missed, with an error in a change of 13% (15% among films), against a bar of 10% and 69% for predicting no change", "least_change_taken_as_resolved": "17%"}}, "failed": {"Tauc gap, between like materials": "an error in a change of 29%, against a bar of 9% and 24% for predicting no change"}}, "atoms_in_the_cell": {"Ge": 32, "Sb": 38, "Se": 30}, "density_g_per_cm3": 5.531, "youngs_modulus_gpa": null, "mean_coordination": 3.12, "mean_bond_length_angstrom": 2.652, "formation_energy_ev_per_atom": -0.004, "refractive_index": 4.908, "bulk_modulus_gpa": null, "shear_modulus_gpa": null, "hse06_gap_between_levels_at_gamma_ev": 0.394, "failures": ["It gave no response to a field. As VASP had left it, its gap in r²SCAN is under 0.25 eV, which is too narrow for a finite field."], "structure_from_the_learned_potential": {"cubic_cell_side_angstrom": 14.069, "positions_angstrom": {"Ge": [[2.484, 8.014, 8.041], [6.477, 2.857, 11.403], [10.04, 2.797, 2.209], [13.993, 14.059, 9.071], [11.912, 10.231, 6.739], [6.187, 11.352, 5.796], [3.207, 6.739, 9.998], [12.266, 5.092, 13.838], [2.991, 8.743, 11.392], [4.567, 5.43, 4.637], [13.43, 5.705, 8.423], [2.718, 2.662, 3.719], [12.488, 2.188, 1.571], [8.501, 3.907, 0.515], [8.645, 8.49, 7.022], [11.771, 0.674, 6.418], [3.57, 12.238, 11.159], [10.19, 12.78, 13.52], [3.023, 0.077, 13.954], [2.27, 10.65, 5.138], [13.056, 8.495, 11.57], [1.971, 1.186, 8.3], [9.338, 8.775, 10.858], [12.75, 8.962, 1.852], [5.441, 0.27, 8.377], [1.071, 12.432, 10.727], [13.529, 6.118, 11.904], [0.854, 9.874, 10.823], [11.465, 8.796, 9.71], [8.364, 10.186, 5.209], [12.31, 5.658, 4.044], [1.042, 1.805, 1.991]], "Sb": [[5.891, 4.314, 1.158], [8.993, 9.86, 2.485], [1.27, 4.92, 10.321], [8.741, 1.387, 6.517], [9.08, 6.139, 11.368], [4.985, 12.52, 3.64], [3.558, 4.814, 7.03], [5.771, 6.718, 9.251], [1.89, 10.107, 0.734], [13.927, 9.432, 5.073], [9.776, 6.267, 0.102], [5.984, 2.547, 7.13], [6.403, 6.786, 12.04], [3.65, 9.977, 2.993], [7.798, 13.815, 0.032], [4.765, 4.534, 12.611], [7.34, 7.544, 1.839], [12.374, 10.117, 13.535], [9.516, 10.082, 13.307], [3.452, 7.918, 13.862], [0.685, 2.202, 11.948], [9.727, 4.083, 6.659], [7.266, 4.142, 9.19], [7.229, 12.229, 11.74], [2.52, 13.323, 5.002], [9.245, 1.488, 9.323], [4.257, 9.542, 6.594], [5.294, 1.683, 3.944], [5.352, 0.257, 11.043], [11.16, 7.673, 7.281], [6.119, 9.088, 13.811], [12.143, 1.991, 9.667], [12.524, 3.319, 7.11], [1.602, 2.914, 6.204], [5.362, 1.5, 1.107], [5.67, 7.9, 4.496], [10.706, 13.059, 3.167], [9.387, 12.724, 9.844]], "Se": [[10.078, 11.7, 6.017], [1.969, 2.995, 0.009], [1.763, 6.695, 6.222], [3.333, 13.272, 7.743], [8.577, 2.476, 12.613], [4.527, 10.21, 10.271], [8.806, 0.933, 2.98], [3.107, 2.161, 10.169], [13.621, 13.196, 6.905], [13.173, 10.979, 3.132], [3.959, 11.854, 13.529], [6.506, 4.044, 4.235], [7.808, 9.457, 9.121], [11.282, 13.407, 11.534], [7.015, 12.736, 7.582], [0.567, 13.612, 12.759], [7.215, 11.656, 1.621], [12.008, 11.034, 9.015], [12.172, 2.747, 13.21], [1.761, 13.556, 1.979], [11.161, 7.69, 3.127], [11.965, 13.537, 0.91], [10.02, 4.53, 3.973], [0.76, 7.87, 1.909], [13.315, 4.713, 1.944], [7.378, 6.644, 6.201], [11.867, 5.259, 10.366], [0.801, 9.625, 8.419], [2.903, 4.952, 3.01], [12.529, 0.571, 4.094]]}}, "structure_relaxed_by_dft": {"cubic_cell_side_angstrom": 14.091, "positions_angstrom": {"Ge": [[2.381, 8.127, 7.998], [6.534, 2.839, 11.267], [10.075, 2.785, 2.222], [13.733, 14.011, 9.343], [12.017, 10.604, 6.895], [6.223, 11.371, 5.877], [3.154, 6.771, 9.896], [12.238, 4.999, 13.704], [2.902, 8.671, 11.435], [4.518, 5.332, 4.829], [13.759, 6.121, 7.969], [2.6, 2.613, 3.787], [12.493, 2.183, 1.56], [8.516, 3.9, 0.493], [8.768, 8.585, 6.983], [11.997, 1.017, 6.349], [3.548, 12.19, 11.165], [10.251, 12.764, 13.604], [2.968, 0.098, 13.993], [2.499, 10.37, 5.114], [13.109, 8.262, 11.51], [1.83, 0.92, 8.543], [9.354, 8.609, 10.831], [12.763, 9.072, 1.923], [5.339, 0.248, 8.417], [1.058, 12.35, 10.736], [13.6, 5.855, 11.749], [0.791, 9.839, 10.877], [11.486, 8.595, 9.675], [8.438, 10.302, 5.21], [12.357, 5.797, 3.845], [0.978, 1.816, 1.999]], "Sb": [[5.933, 4.463, 1.05], [8.913, 9.988, 2.36], [1.272, 4.931, 9.884], [9.261, 1.397, 6.471], [8.894, 6.044, 11.46], [4.915, 12.612, 3.822], [3.798, 4.393, 7.272], [5.681, 6.773, 9.017], [1.967, 10.304, 0.775], [0.072, 9.125, 4.967], [9.697, 6.309, 0.116], [5.951, 2.458, 7.023], [6.242, 6.865, 11.883], [3.905, 10.047, 2.874], [7.872, 13.89, 0.18], [4.806, 4.506, 12.504], [7.337, 7.58, 1.724], [12.516, 10.003, 13.477], [9.622, 9.998, 13.272], [3.261, 7.882, 13.956], [0.567, 2.069, 12.003], [9.879, 4.201, 6.574], [7.398, 4.145, 9.005], [7.326, 12.398, 11.817], [2.436, 13.069, 5.274], [9.423, 1.809, 9.28], [4.437, 9.375, 6.761], [5.274, 1.678, 3.776], [5.291, 0.296, 11.104], [11.299, 7.786, 7.123], [5.926, 9.051, 13.814], [12.175, 2.717, 9.681], [12.781, 3.625, 6.983], [1.702, 2.639, 6.428], [5.375, 1.621, 0.957], [5.645, 7.787, 4.569], [10.897, 13.008, 3.245], [9.466, 13.004, 9.939]], "Se": [[10.04, 11.887, 6.064], [1.932, 2.915, 0.006], [1.442, 6.741, 6.266], [3.285, 13.068, 7.869], [8.558, 2.464, 12.639], [4.538, 10.124, 10.437], [8.975, 0.91, 3.16], [3.067, 1.995, 10.293], [13.354, 13.209, 7.065], [13.209, 11.055, 3.23], [3.83, 11.807, 13.602], [6.47, 4.033, 4.178], [7.839, 9.372, 9.132], [11.265, 13.662, 11.668], [6.994, 12.791, 7.669], [0.566, 13.599, 12.79], [7.077, 11.713, 1.631], [11.707, 10.976, 9.351], [12.189, 2.554, 13.199], [1.78, 13.632, 2.003], [11.054, 7.765, 2.959], [12.071, 13.559, 0.947], [10.062, 4.621, 3.881], [0.719, 7.977, 2.624], [13.354, 4.708, 1.81], [7.549, 6.706, 6.044], [11.664, 5.291, 10.326], [0.759, 9.824, 8.445], [2.805, 4.955, 3.234], [12.684, 0.627, 4.081]]}}, "structure_as_vasp_had_left_it": {"cubic_cell_side_angstrom": 14.102, "positions_angstrom": {"Ge": [[2.38, 8.147, 8.003], [6.541, 2.841, 11.271], [10.085, 2.781, 2.232], [13.74, 14.03, 9.345], [12.016, 10.621, 6.903], [6.22, 11.387, 5.884], [3.164, 6.784, 9.898], [12.26, 5.009, 13.728], [2.904, 8.685, 11.441], [4.531, 5.34, 4.819], [13.767, 6.141, 7.99], [2.615, 2.601, 3.799], [12.497, 2.162, 1.559], [8.529, 3.897, 0.497], [8.771, 8.595, 6.981], [12.006, 1.017, 6.354], [3.544, 12.206, 11.175], [10.26, 12.774, 13.622], [2.966, 0.09, 14.019], [2.5, 10.374, 5.109], [13.112, 8.277, 11.516], [1.831, 0.926, 8.538], [9.351, 8.602, 10.839], [12.768, 9.082, 1.922], [5.338, 0.256, 8.418], [1.053, 12.369, 10.743], [13.613, 5.868, 11.762], [0.788, 9.855, 10.885], [11.484, 8.599, 9.677], [8.432, 10.314, 5.206], [12.376, 5.807, 3.849], [0.974, 1.805, 2.022]], "Sb": [[5.941, 4.468, 1.057], [8.917, 9.996, 2.354], [1.28, 4.935, 9.897], [9.264, 1.393, 6.474], [8.906, 6.026, 11.455], [4.912, 12.626, 3.819], [3.819, 4.417, 7.276], [5.695, 6.793, 9.008], [1.953, 10.301, 0.771], [0.078, 9.107, 4.976], [9.716, 6.309, 0.108], [5.964, 2.463, 7.012], [6.249, 6.869, 11.888], [3.912, 10.051, 2.863], [7.877, 13.914, 0.194], [4.805, 4.509, 12.514], [7.34, 7.574, 1.726], [12.523, 10.024, 13.487], [9.618, 10.0, 13.285], [3.256, 7.875, 13.963], [0.583, 2.086, 12.017], [9.89, 4.205, 6.588], [7.426, 4.152, 9.008], [7.321, 12.402, 11.845], [2.418, 13.079, 5.262], [9.429, 1.81, 9.292], [4.444, 9.382, 6.761], [5.298, 1.669, 3.784], [5.29, 0.296, 11.11], [11.302, 7.785, 7.12], [5.926, 9.059, 13.826], [12.19, 2.704, 9.712], [12.796, 3.624, 7.01], [1.707, 2.663, 6.436], [5.379, 1.614, 0.952], [5.655, 7.805, 4.544], [10.906, 12.995, 3.249], [9.461, 13.008, 9.952]], "Se": [[10.038, 11.905, 6.057], [1.949, 2.904, 0.03], [1.449, 6.753, 6.265], [3.283, 13.083, 7.863], [8.561, 2.451, 12.654], [4.541, 10.142, 10.439], [8.983, 0.909, 3.181], [3.073, 2.002, 10.291], [13.361, 13.211, 7.067], [13.21, 11.06, 3.24], [3.824, 11.804, 13.611], [6.489, 4.038, 4.175], [7.828, 9.362, 9.139], [11.271, 13.668, 11.677], [6.998, 12.801, 7.681], [0.562, 13.622, 12.8], [7.079, 11.729, 1.639], [11.693, 10.986, 9.361], [12.204, 2.562, 13.208], [1.766, 13.621, 2.018], [11.055, 7.759, 2.935], [12.087, 13.579, 0.951], [10.079, 4.622, 3.887], [0.72, 7.985, 2.621], [13.374, 4.705, 1.82], [7.553, 6.717, 6.036], [11.684, 5.3, 10.323], [0.752, 9.845, 8.447], [2.812, 4.944, 3.231], [12.692, 0.616, 4.084]]}}, "notes_on_the_results": {"why_null": "Values of youngs_modulus_gpa, bulk_modulus_gpa and shear_modulus_gpa that aren't known to be sound are left out."}, "run_times": ["melt and quench on a learned NEP in LAMMPS, and an anneal on PET-MAD-S 1.6, 6 runs (100 atoms): 1,027 to 1,711 s each on 4 vCPUs (AMD EPYC).", "r²SCAN+rVV10 relaxation in our DFT code, 6 runs (100 atoms): 102 to 163 s each on 8 vCPUs (AMD EPYC, Intel Xeon).", "r²SCAN optical spectrum and HSE06 levels in our DFT code, 6 runs (100 atoms): 102 to 223 s each on 16 vCPUs (AMD EPYC, Intel Xeon)."]}